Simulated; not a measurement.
{"formula": "BaZnF4", "space_group": "Pnma", "property": "orbital make-up of the electronic states", "method": {"name": "r²SCAN, with Löwdin's projections of the states", "program": "our DFT code", "known_error": "In our tests on 61 crystals, our DFT code and VASP agreed within 0.05 eV on a centre and 1 point on a share nine times in ten, but another choice of orbitals often changes a share by 10 to 60% of itself, and typically moves a centre by 0.1 eV, or by 0.3 for an early metal's d and 0.7 for a metal's p."}, "notes": ["Our DFT code projects the states on free atoms' orbitals, made orthogonal by Löwdin's method, and our own script averages over energy, so counts and shares are approximate.", "A shell's centre is the mean energy of the middle 80% of its filled states, over all its element's atoms, and its marks are the means around their 10% and 90% points. Its count includes its share of the bonds, so a formally empty shell has one too.", "What a shell has below the lowest energy that is counted, as in the 2s bands of N, O and F, is left out, so its count can be short.", "In our tests against measurement (in arXiv:1505.05245 and arXiv:2007.11150), r²SCAN put the d states of Zn and Cd 1.6 to 3.2 eV too high.", "Energies are from the valence-band top, and states are counted down to −12 eV, or −17 for Ba 5p and Zn 3d. A shell may have gaps between its marks, so its centre is a mean and needn't be a level. Weight in a distant band can pull a mark far out, and the centre too.", "The shares of the highest filled and the lowest empty state are means over any states that are degenerate with them. Those within 0.3 eV can differ, since a flatter band nearby can outweigh that state.", "The empty d shell of Ba is projected on for the shares, and not for the counts.", "The d shell of Ba is wide enough to take in part of the neighbours' states, so its weight in the filled states can be too high.", "These states are calculated without spin–orbit coupling, which would split Ba 5p.", "The remaining notes are on the crystal's structure and ground state.", "The gap of a halide in r²SCAN is typically 25 to 35% too narrow, by our tests."], "caution": "Some of these results are doubtful; see the notes after them.", "structure": {"cell": {"a": 5.763, "b": 4.24, "c": 14.493}, "sites": [["Ba", "4c", 0.2494, 0.25, 0.1029], ["Zn", "4c", 0.2823, 0.25, 0.8393], ["F", "4c", 0.0167, 0.25, 0.9267], ["F", "4c", 0.1054, 0.25, 0.7245], ["F", "4c", 0.2132, 0.25, 0.3306], ["F", "4c", 0.4928, 0.25, 0.9455]], "relaxed_in": "r²SCAN", "starting_structure": "a calculated one from the Materials Project"}, "values": {"filled_shells": {"Ba 5p": {"electrons_per_atom": 6.0, "centre_eV": -9.52, "lower_mark_eV": -9.7, "upper_mark_eV": -8.4}, "Zn 3d": {"electrons_per_atom": 10.0, "centre_eV": -3.09, "lower_mark_eV": -4.5, "upper_mark_eV": -0.9}, "F 2p": {"electrons_per_atom": 5.8, "centre_eV": -2.42, "lower_mark_eV": -4.4, "upper_mark_eV": -1.1}}, "shares_within_0.3_eV_of_the_valence_band_top_percent": {"F 2p": 60, "Zn 3d": 39, "the rest": 1}, "shares_within_0.3_eV_of_the_conduction_band_bottom_percent": {"F 2p": 6, "Ba 5d": 1, "the rest": 93}, "shares_of_the_highest_filled_state_percent": {"F 2p": 61, "Zn 3d": 38, "the rest": 1}, "shares_of_the_lowest_empty_state_percent": {"F 2p": 4, "Ba 5d": 1, "the rest": 95}}, "ground_state": {"method": "r²SCAN", "program": "our DFT code", "energy_above_hull_meV_per_atom": 8, "magnetic_order": "none"}, "notes_on_the_results": {"notes": ["The highest energy at which Ba 5p holds most of the states is −9.26 eV, and the next band begins 3.80 eV above that.", "The rest of the states lies in shells that aren't named, such as most elements' outer s, or in no orbital, as between the atoms. At the conduction-band bottom it is so large that the named shells are a poor description. Most metals' empty p shells aren't projected on, so their neighbours' counts and shares take in part of that weight.", "The remaining notes are on the crystal's structure and ground state.", "The crystal's relaxation began in space group Pmn2_1 with 24 atoms in the primitive cell, and ended within 0.03 Å of the higher symmetry of space group Pnma.", "Another structure of this formula, a measured one (COD 2104455) in space group Cmc2_1, lies 6 meV per atom below the crystal."]}, "run_times": {"this_property": ["Our DFT code, r²SCAN single point with density of states, 2 runs (24 atoms, 90 k-points, 520-point k-mesh for the density of states): 43 to 48 s each on 16 vCPUs (AMD EPYC).", "Of these, the runs added for the analysis of the shells (methods run: r²SCAN) used 13 vCPU-minutes.", "Of these, the runs added for the analysis of the band edges (methods run: r²SCAN) used 11 vCPU-minutes.", "A calculation may also rest on runs that weren't added for it."]}}